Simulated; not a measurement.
{"formula": "Sc4GaCSb", "space_group": "Cmcm", "property": "electric field gradients and quadrupole couplings", "method": {"name": "r²SCAN", "program": "dft", "known_error": "In our tests on 74 crystals, 83 quadrupole couplings of various elements lay typically 10% from the measured ones, and within 25% four times in five, though small ones can be far off."}, "notes": ["The gradients are for atoms at rest. Vzz is the tensor's principal value of largest size. A coupling is the size of eQVzz/h, for the isotope's tabulated quadrupole moment Q (Stone, IAEA, INDC(NDS)-0833, 2021). A site's number counts its element's sites in the structure's order.", "Spin–orbit coupling is left out, which can move the gradients at and beside Sb. In our tests it moved some heavy elements' by next to nothing, and Bi's in Bi₂Se₃ by over half."], "caution": "Some of these results are doubtful; see the notes after them.", "values": {"sites": {"Sc1": {"Vzz_1e21_V_per_m2": -5.28, "asymmetry": 0.39, "isotope": "45Sc", "quadrupole_coupling_size_MHz": 28.1, "highest_NQR_line_MHz": 5.92}, "Sc2": {"Vzz_1e21_V_per_m2": -5.44, "asymmetry": 0.44, "isotope": "45Sc", "quadrupole_coupling_size_MHz": 29.0, "highest_NQR_line_MHz": 6.08}, "Sc3": {"Vzz_1e21_V_per_m2": -11.2, "asymmetry": 0.3, "isotope": "45Sc", "quadrupole_coupling_size_MHz": 59.8, "highest_NQR_line_MHz": 12.7}, "Ga": {"Vzz_1e21_V_per_m2": -2.35, "asymmetry": 0.07, "isotope": "69Ga", "quadrupole_coupling_size_MHz": 9.71, "highest_NQR_line_MHz": 4.86}, "C": {"Vzz_1e21_V_per_m2": 0.82, "asymmetry": 0.12}, "Sb": {"Vzz_1e21_V_per_m2": -7.43, "asymmetry": 0.14, "Vzz_axis": "along b (towards a neighbouring Sc)", "isotope": "121Sb", "quadrupole_coupling_size_MHz": 97.6, "highest_NQR_line_MHz": 29.1}}}, "structure": {"cell": {"a": 6.224, "b": 14.592, "c": 6.228}, "sites": [["Sc", "4c", 0, 0.0873, 0.25], ["Sc", "4c", 0, 0.404, 0.25], ["Sc", "8d", 0.25, 0.25, 0], ["Ga", "4c", 0, 0.8867, 0.25], ["C", "4c", 0, 0.2485, 0.25], ["Sb", "4c", 0, 0.6057, 0.25]], "relaxed_in": "r²SCAN", "starting_structure": "a calculated one from the Alexandria database"}, "ground_state": {"method": "r²SCAN", "program": "dft", "energy_above_hull_meV_per_atom": 24, "magnetic_order": "none"}, "notes_on_the_results": {"notes": ["By Löwdin's projections, Sb's p orbital along the axis of Vzz holds 1.39 electrons, and the two across it 1.34 each on average. These counts move charge from anions to cations, so they compare only between sites with like neighbours, and to about 0.03 electron. In our tests an imbalance of under 0.2 electron followed the gradient poorly.", "At Sc1, Sc2, Sc3, Ga and C, a coarser mesh of k-points may change the gradient by up to a quarter, or by 0.04 × 10²¹ V/m² where it is small."]}, "run_times": {"this_property": ["r²SCAN single point with electric field gradients, 2 runs (14 atoms): 10 s (320 k-points) and 19 s (600 k-points) on 16 vCPUs (AMD EPYC).", "r²SCAN single point (14 atoms, 320 k-points): 15 s on 16 vCPUs (AMD EPYC).", "Together these used 12 vCPU-minutes."]}}